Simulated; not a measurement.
{"formula": "Rb3Pm2SmO6", "space_group": "C2/m", "property": "relaxed structure and formation energy", "method": {"name": "r²SCAN", "program": "our DFT code", "known_error": "On compounds of trivalent lanthanides with 4f in the core in our tests, it missed measured volumes by 1.5% and five formation enthalpies by 0.1 eV per atom on average. Its competing phases and elements may have used any of our builds. Put on one zero, their energies agreed within 0.13 meV per atom in nine of ten, but about one magnetic run in fifty ended in another state."}, "notes": ["A learned potential took the relaxation's first steps, and DFT finished it. No distortion of lower symmetry was looked for, except any that an order of spins or orbitals brings, so the crystal may be unstable against one.", "The hull is built from a list of measured and predicted phases of these elements, in the same method. Most of those were relaxed by a learned potential and then loosely by DFT, which in a few left the potential's cell as it was.", "The density takes Pm's mass number as 145.", "A label such as Rb1 counts that element's sites, in the structure's order.", "The formation energy is relative to bcc Rb, double hcp Pm, rhombohedral Sm and O₂ molecules.", "Our list of phases has no other structure of this formula, so none was compared.", "Pm and Sm are calculated as trivalent, with their 4f electrons held in the core, so those moments and levels are left out. Their PAW files are pslibrary's, regenerated with an added f projector that was set by agreement with VASP.", "Holding 4f in the core leaves false steps in formation energy from one lanthanide to the next. In our tests against measurement, and relative to La₂O₃, the sesquioxides in plain r²SCAN are bound too weakly by 0.4 eV for each Pr, 0.25 for Nd and 0.1 for Sm, and too strongly by up to 0.1 for Tb to Er and 0.2 for Tm. Gd's and Lu's, with 4f in the valence, are 0.15 and 0.2 too weak on that scale. The steps are smaller in alloys. The energy above the hull mostly cancels these steps. A frozen 4f shell overstates the lanthanides' contraction. In our r²SCAN tests against measured cells, insulators' volumes were typically 2% too large with Pr or Nd and 1 to 2% too small with Dy to Tm, against 0.5% too large with Y, La or Lu. Sm's empty 4f level may really lie below the conduction band, and narrow the gap.", "Promethium has no stable isotope, so this crystal is radioactive.", "The gap in r²SCAN is usually too narrow, unless a real 4f level lies inside it."], "values": {"formation_energy_eV_per_atom": -2.838, "energy_above_hull_meV_per_atom": 0, "band_gap_eV": 3.91, "gap_is_direct": false, "least_direct_gap_eV": 3.98, "density_g_per_cm3": 5.96, "volume_Å3_per_atom": 18.39, "magnetic_order_without_4f_moments": "none", "dimensions_of_bonding": 3, "is_polar": false, "nearest_neighbours_Å": {"Sm–O": 2.38, "Pm–O": 2.4, "Rb–O": 2.94}, "neighbours": {"Rb1": "6 O (4 at 2.94 and 2 at 2.96 Å) [RbO₆ octahedron, angles 75 to 105°]", "Rb2": "6 O (4 at 2.94 and 2 at 2.96 Å) [RbO₆ octahedron, angles 75 to 105°]", "Pm": "6 O at 2.40 Å [PmO₆ octahedron, angles 82 to 98°]", "Sm": "6 O at 2.38 Å [SmO₆ octahedron, angles 83 to 97°]", "O1": "1 Sm at 2.38 Å, 2 Pm at 2.40 Å and 3 Rb (2 at 2.94 and 1 at 2.96 Å)", "O2": "1 Sm at 2.38 Å, 2 Pm at 2.40 Å and 3 Rb (2 at 2.94 and 1 at 2.96 Å)"}, "shortest_distances_of_other_pairs_Å": {"Rb–Rb": 3.6, "Pm–Pm": 3.6, "Pm–Sm": 3.6, "Rb–Sm": 3.88, "Rb–Pm": 3.88}, "lowest_mixture_of_other_formulas": [{"formula": "RbPmO2", "space_group": "R-3m", "share_of_atoms": 0.667, "formation_energy_eV_per_atom": -2.827, "structure_is_by_analogy": true}, {"formula": "RbSmO2", "space_group": "R-3m", "share_of_atoms": 0.333, "formation_energy_eV_per_atom": -2.862, "structure_is_from": "the Materials Project"}], "energy_above_that_mixture_meV_per_atom": 0}, "structure": {"cell": {"a": 6.239, "b": 10.807, "c": 6.87, "beta": 107.62}, "sites": [["Rb", "2a", 0, 0, 0], ["Rb", "4g", 0, 0.3336, 0], ["Pm", "4h", 0, 0.1667, 0.5], ["Sm", "2d", 0, 0.5, 0.5], ["O", "4i", 0.2289, 0, 0.6807], ["O", "8j", 0.2259, 0.3343, 0.6807]], "relaxed_in": "r²SCAN", "before_relaxation": {"source": "a calculated one from the Alexandria database", "space_group": "C2/m", "cell": {"a": 6.286, "b": 10.888, "c": 6.925, "beta": 107.62}, "sites": [["Rb", "2a", 0, 0, 0], ["Rb", "4g", 0, 0.3335, 0], ["Pm", "4h", 0, 0.1667, 0.5], ["Sm", "2d", 0, 0.5, 0.5], ["O", "4i", 0.2279, 0, 0.6794], ["O", "8j", 0.2258, 0.3341, 0.6794]]}}, "notes_on_the_results": {"notes": ["Through its 6 O, Pm shares edges with 3 Pm and 3 Sm. Through its 6 O, Sm shares edges with 6 Pm. That count leaves out Rb.", "No moments survive from a start with parallel spins.", "The band gap is indirect, from Γ to the zone-boundary point k = (0, 1, 0). The least direct gap lies at the zone-boundary point k = (0.5, 0.5, −0.5). Here k is in the reciprocal axes of the conventional cell."]}, "run_times": {"relaxation_and_ground_state": ["The learned potential PET-OMat, first guess at the structure, which DFT may not use (12 atoms): 7 s on 4 vCPUs (AMD EPYC).", "Our DFT code, r²SCAN single point, 2 runs (12 atoms): 25 s (180 k-points) and 29 s (45 k-points, spin-polarised) on 4 vCPUs (Intel Xeon).", "Our DFT code, r²SCAN relaxation (12 atoms, 45 k-points, 6 steps): 21 s on 4 vCPUs (Intel Xeon).", "Our DFT code, r²SCAN single point with band energies (12 atoms, 45 k-points, bands at 97 k-points): 15 s on 16 vCPUs (Intel Xeon).", "Our DFT code, r²SCAN single point with band energies, 2 runs (12 atoms, 45 k-points): 27 s (bands at 33 k-points) and 33 s (bands at 30 k-points) on 4 vCPUs (Intel Xeon).", "Together these used 13 vCPU-minutes."]}}